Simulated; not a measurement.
{"material": "amorphous Si₅₅Al₄₅ oxynitride with 46% N", "family": "silicate glasses and oxynitrides", "design": {"base": "Si", "second": "Al", "second_percent": 45, "third": null, "third_percent": 0, "fourth": null, "fourth_percent": 0, "nitrogen": 46}, "nominal_atomic_percent": {"Al": 18.42, "N": 27.17, "O": 31.9, "Si": 22.51}, "method": "One cell of this glass, which learned potentials quenched from the melt and DFT then relaxed. One cell's values scatter about the glass's. Springs kept the hot anions from pairing. So fast a quench leaves more disorder than a real glass has, and the composition may really crystallise or unmix. VASP then calculated the cells in r²SCAN+rVV10 at one k-point, without spin. A cell counts as relaxed if no force is over 0.15 eV/Å. A learned potential proposes how the ions follow a strain or a field, and directions in which it slides are pinned. That can leave one cell's modulus a fifth too high. The moduli are Voigt's averages, an upper bound. Neighbours are counted within 1.32 times the cation's usual distance to its three nearest anions, and their means are over the cations. The mean bond length averages each kind of bond's median. The formation energy is from the elements' crystals and molecules, whose runs had their own cutoff and k-meshes, with no correction. The electrons' responses are plain r²SCAN's. The spectrum is of independent electrons on a finer mesh, with the empty bands raised by HSE06's shift. Tauc's line is fitted where α is 30,000 to 200,000 per cm, and no gap is given where it ends well below the cells' lowest transitions. The index is at 633 nm, from ε∞ in a finite field, with that spectrum's dispersion.", "check_against_measurements": {"summary": "Against measurements on dense films and bulk glasses of oxides and oxynitrides, this method's mean error, and its root-mean-square error in a change, were: density 1% low and 5% (45 cases); Young's modulus 18% low and 21% (29 cases); index 1% high and 3% (34 cases); dielectric constant κ 3% low and 37% (76 cases); Tauc gap 13% low and 23% (31 cases, and 1 with no value). Over amorphous materials of all sorts, they were 1% high and 2% for 50 bond lengths, and 1% high and 13% for 53 coordination numbers. No formation energy or thermal conductivity was compared.", "properties": {"density": {"bar": "met", "least_change_taken_as_resolved": "12%"}, "Young's modulus": {"bar": "missed, with an error in a change of 21% (23% among films), against a bar of 11% and 64% for predicting no change", "least_change_taken_as_resolved": "26%"}, "refractive index": {"bar": "missed, with an error in a change of 4.1% among films, against a bar of 3.5% and 19% for predicting no change", "least_change_taken_as_resolved": "7%"}, "dielectric constant κ": {"bar": "missed, with an error in a change of 37% (45% among films), against a bar of 15% and 90% for predicting no change", "least_change_taken_as_resolved": "45%"}, "Tauc gap": {"bar": "missed, with an error in a change of 23%, against a bar of 9% and 39% for predicting no change", "least_change_taken_as_resolved": "26%"}, "mean bond length": {"bar": "missed, with an error in a change of 2.7% among films, against a bar of 2% and 22% for predicting no change", "least_change_taken_as_resolved": "4%"}, "mean coordination number": {"bar": "missed, with an error in a change of 13% (15% among films), against a bar of 10% and 69% for predicting no change", "least_change_taken_as_resolved": "17%"}}}, "atoms_in_the_cell": {"Al": 19, "N": 29, "O": 33, "Si": 24}, "density_g_per_cm3": 2.891, "youngs_modulus_gpa": 177.128, "mean_coordination": 4.047, "mean_bond_length_angstrom": 1.757, "formation_energy_ev_per_atom": -2.111, "static_dielectric_constant": 7.566, "refractive_index": 1.799, "tauc_gap_ev": 5.409, "bulk_modulus_gpa": 120.047, "shear_modulus_gpa": 70.621, "electronic_dielectric_constant": 3.169, "hse06_gap_between_levels_at_gamma_ev": 4.731, "failures": [], "structure_from_the_learned_potential": {"cubic_cell_side_angstrom": 10.689, "positions_angstrom": {"Al": [[3.553, 3.573, 5.674], [0.452, 7.531, 6.322], [5.594, 0.347, 2.229], [9.811, 10.665, 6.903], [0.252, 5.124, 3.765], [4.471, 1.902, 10.67], [6.094, 8.52, 4.079], [3.379, 6.469, 7.617], [7.73, 6.178, 4.634], [4.245, 5.496, 10.608], [8.518, 3.164, 3.521], [0.138, 2.693, 8.105], [8.511, 8.918, 5.675], [2.76, 9.327, 7.551], [3.658, 9.376, 0.341], [0.125, 9.781, 4.215], [1.243, 0.915, 1.058], [4.309, 10.684, 5.206], [6.698, 7.268, 1.192]], "N": [[8.992, 10.168, 8.561], [5.752, 2.236, 1.645], [10.412, 6.624, 7.704], [1.863, 9.798, 0.709], [7.036, 2.281, 4.174], [10.1, 5.447, 2.132], [7.584, 5.784, 0.569], [8.408, 0.111, 5.703], [8.465, 3.19, 1.641], [1.821, 4.244, 3.302], [9.275, 2.252, 8.983], [2.34, 7.674, 6.66], [10.581, 0.457, 10.569], [6.457, 9.171, 9.371], [4.486, 3.761, 3.991], [7.563, 8.185, 7.052], [10.336, 9.085, 5.908], [2.092, 2.547, 5.292], [5.256, 1.188, 9.017], [8.398, 4.855, 8.454], [0.836, 6.371, 4.93], [4.023, 5.493, 1.726], [3.563, 8.409, 1.925], [4.937, 10.654, 0.571], [6.799, 10.249, 3.432], [7.589, 0.815, 0.018], [7.908, 8.011, 4.168], [2.917, 0.021, 6.35], [6.236, 6.413, 8.716]], "O": [[1.513, 9.89, 8.61], [4.452, 2.864, 6.953], [3.242, 5.319, 6.217], [8.901, 5.559, 5.724], [6.244, 6.311, 5.617], [6.955, 3.317, 10.063], [3.353, 6.07, 9.256], [0.643, 0.649, 4.74], [1.383, 7.04, 1.361], [7.715, 8.626, 1.462], [3.98, 3.7, 10.27], [10.465, 5.818, 10.242], [3.461, 6.412, 3.934], [7.852, 4.977, 3.308], [3.823, 8.798, 9.314], [1.621, 4.461, 0.552], [10.438, 3.927, 6.983], [0.126, 8.328, 10.015], [10.247, 3.356, 4.06], [9.591, 9.916, 2.965], [0.449, 1.186, 7.163], [2.614, 1.878, 0.277], [5.769, 0.754, 6.069], [8.554, 7.439, 9.421], [4.627, 1.04, 3.645], [1.141, 1.735, 2.535], [5.772, 7.278, 2.785], [1.601, 3.167, 8.901], [4.817, 7.682, 7.435], [7.019, 2.623, 7.492], [1.332, 8.887, 3.362], [4.718, 9.041, 4.887], [5.23, 7.224, 0.121]], "Si": [[6.143, 0.061, 9.986], [7.927, 8.873, 8.562], [2.326, 3.388, 10.273], [9.105, 0.748, 9.773], [4.162, 6.995, 2.499], [1.863, 8.506, 1.927], [5.578, 1.86, 7.461], [5.262, 7.885, 9.206], [6.34, 7.018, 7.062], [0.588, 5.681, 0.95], [7.925, 3.217, 8.711], [7.277, 2.416, 0.735], [2.444, 6.534, 5.293], [8.176, 9.229, 2.882], [0.771, 9.798, 10.019], [8.535, 4.916, 1.716], [10.22, 7.067, 9.276], [3.395, 4.664, 3.068], [1.162, 2.697, 3.83], [7.65, 5.937, 9.535], [5.489, 2.554, 3.4], [1.647, 1.06, 5.963], [7.129, 0.73, 4.905], [9.552, 5.231, 7.175]]}}, "structure_relaxed_by_dft": {"cubic_cell_side_angstrom": 10.68, "positions_angstrom": {"Al": [[3.552, 3.577, 5.671], [0.457, 7.535, 6.318], [5.576, 0.348, 2.23], [9.797, 10.663, 6.894], [0.243, 5.125, 3.768], [4.465, 1.886, 10.66], [6.087, 8.502, 4.08], [3.373, 6.457, 7.6], [7.723, 6.173, 4.626], [4.242, 5.488, 10.601], [8.509, 3.165, 3.528], [0.147, 2.689, 8.089], [8.505, 8.912, 5.667], [2.767, 9.311, 7.562], [3.654, 9.364, 0.339], [0.127, 9.777, 4.211], [1.238, 0.913, 1.064], [4.302, 10.671, 5.208], [6.694, 7.263, 1.183]], "N": [[8.984, 10.157, 8.55], [5.737, 2.237, 1.642], [10.412, 6.628, 7.702], [1.86, 9.79, 0.712], [7.028, 2.283, 4.173], [10.089, 5.448, 2.132], [7.575, 5.773, 0.566], [8.398, 0.109, 5.692], [8.455, 3.182, 1.648], [1.817, 4.244, 3.309], [9.276, 2.25, 8.974], [2.343, 7.675, 6.649], [10.569, 0.457, 10.566], [6.448, 9.155, 9.36], [4.483, 3.764, 3.993], [7.556, 8.18, 7.035], [10.324, 9.086, 5.904], [2.094, 2.544, 5.298], [5.245, 1.18, 9.004], [8.397, 4.846, 8.436], [0.83, 6.377, 4.924], [4.024, 5.483, 1.727], [3.563, 8.404, 1.923], [4.933, 10.644, 0.57], [6.788, 10.242, 3.425], [7.582, 0.815, 0.009], [7.908, 8.006, 4.156], [2.924, 0.022, 6.368], [6.235, 6.407, 8.696]], "O": [[1.497, 9.854, 8.6], [4.455, 2.879, 6.951], [3.231, 5.315, 6.201], [8.89, 5.567, 5.723], [6.232, 6.314, 5.597], [6.961, 3.324, 10.052], [3.357, 6.069, 9.243], [0.653, 0.649, 4.74], [1.393, 7.028, 1.357], [7.71, 8.626, 1.451], [3.983, 3.692, 10.258], [10.447, 5.806, 10.235], [3.454, 6.416, 3.926], [7.847, 4.975, 3.306], [3.812, 8.802, 9.297], [1.62, 4.453, 0.551], [10.441, 3.929, 6.972], [0.104, 8.321, 10.035], [10.233, 3.355, 4.064], [9.582, 9.919, 2.961], [0.448, 1.18, 7.162], [2.613, 1.871, 0.282], [5.76, 0.757, 6.067], [8.54, 7.426, 9.406], [4.623, 1.039, 3.653], [1.142, 1.735, 2.539], [5.776, 7.267, 2.777], [1.608, 3.152, 8.89], [4.808, 7.674, 7.425], [7.018, 2.61, 7.479], [1.328, 8.877, 3.361], [4.713, 9.029, 4.885], [5.226, 7.204, 0.113]], "Si": [[6.139, 0.054, 9.972], [7.917, 8.861, 8.55], [2.33, 3.38, 10.265], [9.1, 0.744, 9.762], [4.164, 6.988, 2.493], [1.865, 8.498, 1.926], [5.568, 1.858, 7.458], [5.248, 7.868, 9.189], [6.333, 7.013, 7.047], [0.585, 5.675, 0.952], [7.926, 3.212, 8.696], [7.269, 2.413, 0.733], [2.436, 6.54, 5.283], [8.165, 9.232, 2.873], [0.764, 9.786, 10.014], [8.528, 4.908, 1.71], [10.206, 7.063, 9.276], [3.39, 4.661, 3.07], [1.162, 2.695, 3.84], [7.638, 5.912, 9.523], [5.486, 2.561, 3.397], [1.656, 1.058, 5.967], [7.12, 0.736, 4.903], [9.557, 5.236, 7.167]]}}, "run_times": ["melt and quench on the learned potential PET-MAD-S 1.6 (with VASP's single points, to correct its pressure), 6 runs (100 to 105 atoms): 5,376 to 6,246 s each on 4 vCPUs (AMD EPYC).", "r²SCAN+rVV10 relaxation in VASP, 6 runs (100 to 105 atoms): 241 to 412 s each on 16 vCPUs (AMD EPYC, Intel Xeon).", "r²SCAN response to a field in VASP, 4 runs (100 to 105 atoms): 430 to 1,194 s each on 16 vCPUs (AMD EPYC, Intel Xeon).", "r²SCAN+rVV10 force constants in VASP, 4 runs (100 to 105 atoms): 381 to 483 s each on 16 vCPUs (AMD EPYC, Intel Xeon).", "r²SCAN+rVV10 elastic constants in VASP, 6 runs (100 to 105 atoms): 684 to 1,093 s each on 16 vCPUs (AMD EPYC).", "HSE06 levels in VASP, 4 runs (100 to 105 atoms): 106 to 130 s each on 16 vCPUs (AMD EPYC, Intel Xeon).", "r²SCAN optical spectrum in VASP, 4 runs (100 to 105 atoms): 432 to 658 s each on 16 vCPUs (AMD EPYC, Intel Xeon)."]}